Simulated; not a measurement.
{"formula": "Y2Cu4AuGa3", "space_group": "P-4m2", "property": "optical response and colour of a metal", "method": {"name": "r²SCAN", "program": "dft", "known_error": "In our tests on 21 metals, its reflectance near 633 nm missed the measured one by 4 percentage points in the median, but by 19 to 28 in copper, TiN and AuAl₂, and in an earlier test by 38 in VN."}, "notes": ["The spectrum is that of independent particles, without local fields or spin–orbit coupling. The free electrons' damping isn't calculated, but taken as 0.1 eV. The transitions between bands are smeared by 0.1 eV, and their lifetimes, which would smooth peaks and dips, are left out.", "A reflectance is a flat surface's at normal incidence, and the colour is that of its mirror reflection in daylight. They and ε are means over polarisations. The film is free-standing and has that mean ε, and the sunlight is AM1.5G. The sphere is far smaller than the wavelength, and a value for a range is a mean over photon energy. The dip is the lowest clear local minimum from 390 to 750 nm, and its place is only rough.", "r²SCAN puts the filled d bands of Cu too high, so any transitions from them begin too low, in a true metal by some tenths of an eV.", "The lowest plasmon is taken as the first energy at which ε₁ rises through zero with an ε₂ under 2, or under 5 if that zero is sharp. The strongest peak of energy loss can lie far higher. Over 8 eV ε₁ often grazes zero, so the plasmon can be many eV wide, and another zero could have counted. Its energy hasn't been tested against measurement."], "values": {"unscreened_plasma_energy_of_free_electrons_eV": 5.33, "least_unscreened_plasma_energy_over_polarisations_eV": 3.55, "polarisation_of_plasmon_and_onset": "across c", "lowest_plasmon_eV": 13.35, "interband_onset_eV": null, "reflectance_percent": {"450 nm": 37, "550 nm": 62, "633 nm": 77, "650 nm": 78}, "permittivity_at_633_nm": {"ε1": -12, "ε2": 6.9}, "dip_in_reflectance": {"wavelength_nm": 410, "reflectance_percent": 35}, "interband_ε2": {"0.5 eV": 113, "0.75 eV": 50, "1 eV": 29, "1.25 eV": 19, "1.5 eV": 15, "2 eV": 6.2, "3 eV": 7.4, "5 eV": 7.4}, "plasmonic_quality_−ε1/ε2_at_633_nm": 1.7, "colour_CIELAB": {"L*": 83, "a*": 4, "b*": 26, "C*": 27}, "sunlight_absorbed_by_an_opaque_piece_percent": 29, "daylight_through_a_10_nm_film_percent": 50, "width_of_hyperbolic_range_eV": 0.0, "absorption_of_a_small_sphere_in_water_um2_per_um3": {"400 to 700 nm": 31, "700 to 1350 nm": 3.1}, "mean_interband_ε2_from_800_to_2500_nm": 38}, "structure": {"cell": {"a": 4.076, "c": 10.333}, "sites": [["Y", "2g", 0, 0.5, 0.2424], ["Cu", "1a", 0, 0, 0], ["Cu", "1b", 0.5, 0.5, 0], ["Cu", "2g", 0, 0.5, 0.6465], ["Au", "1c", 0.5, 0.5, 0.5], ["Ga", "1d", 0, 0, 0.5], ["Ga", "2g", 0, 0.5, 0.8743]], "relaxed_in": "r²SCAN", "starting_structure": "a calculated one from the Alexandria database"}, "ground_state": {"method": "r²SCAN", "program": "dft", "energy_above_hull_meV_per_atom": 82, "magnetic_order": "none"}, "notes_on_the_results": {"notes": ["The free electrons' plasma energy is 5.33 eV (6.0 across c and 3.5 along c). The plasmon is given for light polarised across c, where the crystal conducts best. That polarisation's ε₁ first rises through zero at 2.99 eV, but with an ε₂ of 6.9 that is too damped to count as a plasmon. The lowest zero that is sharp, or has little loss, is the plasmon at 13.35 eV. By axis, the lowest plasmons are: none under 8 eV (a zero at 2.99 eV is too damped) across c and 2.57 eV (a zero at 0.13 eV is too damped) along c.", "Up to 8 eV, the mean ε₂ of the transitions between bands has a local peak of 9.4 at 4.0 eV. For light polarised across c, the ε₂ of the transitions between bands is already over 1 at 0.3 eV, the lowest energy that is looked at, so no onset is given. A clear window, in which it stays under 1 just above the plasmon, is looked for only where the plasmon lies under 5 eV.", "Between 0.5 and 5 eV, a small sphere of it in water absorbs with its most prominent peak at 2.40 eV, where its cross-section for each volume is 47 μm² per μm³ and ε is −2.8 + 3.6i for the polarisation that absorbs most. By 5 eV that cross-section has risen further, to 67. The sphere's plasmon needs ε₁ near −3.5 and a small ε₂.", "From 2.57 eV to 2.99 eV, ε₁ is negative for one polarisation and positive for another, and that is the widest of several such stretches. But to count as hyperbolic it has to be larger in size than ε₂ in both, and no such range is 0.05 eV wide. Within that stretch it comes nearest at 2.64 eV, where ε is −2.6 + 6.7i across c and 1.4 + 3.7i along c."]}, "run_times": {"this_property": ["r²SCAN single point with independent-particle optics (10 atoms, 384 k-points, 192-point k-mesh for the optics, 144 bands, k·p interpolation between the k-points): 1.8 min on 4 vCPUs (AMD EPYC)."]}}